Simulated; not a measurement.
{"material": "amorphous C₃₅Si₃₁H₁₈N₁₆ at 2.638 g/cm³", "nominal_atomic_percent": {"C": 35.0, "H": 18.0, "N": 16.0, "Si": 31.0}, "how_its_cells_were_made": "Learned potentials (NEPs) cooled 6 melts of about 114 atoms (starting temperature 3900 to 4000 K) at 8.6 to 35 K/ps, at the stated density. Of several coolings of each, the amorphous one of lowest energy was annealed by the learned potential PET-MAD. The amorphous ones were 6 from NEP89. VASP, in r²SCAN+rVV10 without spin, then relaxed each glass's atoms at 0 K. Springs hindered gas molecules from forming while it was hot. The density is an input. So fast a quench leaves far more dangling bonds than a real film has, and the composition may really crystallise or unmix.", "cell": "Number 4 of 6. One cell's values scatter about the glass's.", "atoms_in_the_cell": {"C": 39, "H": 20, "N": 18, "Si": 35}, "structure": {"method": "A learned potential's quench, last relaxed in r²SCAN+rVV10 by our DFT code.", "cubic_cell_side_angstrom": 10.276, "positions_angstrom": {"C": [[8.64, 4.09, 9.19], [9.99, 7.68, 4.98], [2.23, 5.03, 5.17], [8.77, 6.46, 8.66], [6.51, 5.57, 8.49], [8.23, 7.52, 7.67], [8.97, 8.05, 2.39], [4.72, 4.92, 0.23], [9.24, 2.87, 1.86], [8.06, 8.9, 8.27], [9.42, 8.55, 3.86], [2.46, 7.72, 6.73], [8.8, 1.23, 3.91], [10.26, 8.37, 10.24], [6.9, 7.54, 0.4], [1.2, 10.13, 5.12], [3.46, 2.26, 2.66], [4.27, 2.68, 5.52], [4.28, 4.48, 9.11], [7.66, 2.99, 9.69], [5.51, 4.46, 8.15], [3.03, 2.25, 5.79], [0.48, 5.73, 1.57], [5.26, 8.16, 7.46], [7.92, 5.33, 8.84], [9.38, 1.44, 2.43], [1.34, 0.71, 1.0], [7.96, 2.35, 4.7], [1.86, 8.47, 2.38], [8.02, 9.49, 1.97], [4.14, 0.09, 2.15], [2.49, 7.36, 8.04], [8.74, 5.12, 3.96], [1.4, 5.31, 0.69], [0.61, 0.91, 2.47], [8.73, 0.44, 1.38], [4.81, 8.96, 2.15], [6.32, 0.14, 9.81], [3.47, 0.93, 3.22]], "H": [[8.95, 7.6, 6.85], [1.58, 4.26, 0.46], [3.88, 5.1, 0.89], [3.44, 3.11, 3.33], [3.52, 5.16, 8.71], [1.59, 3.04, 8.4], [1.52, 5.85, 5.2], [9.32, 4.41, 10.0], [5.34, 4.16, 0.71], [3.5, 6.26, 2.34], [4.95, 4.63, 3.6], [2.36, 4.77, 4.11], [2.06, 6.0, 0.16], [3.78, 1.07, 8.76], [4.58, 3.71, 5.67], [3.78, 3.5, 9.13], [3.19, 5.41, 5.54], [2.75, 9.67, 9.16], [5.16, 4.61, 7.13], [9.79, 2.85, 0.91]], "N": [[6.48, 6.88, 3.12], [9.14, 0.87, 6.57], [6.48, 9.53, 4.49], [1.21, 3.67, 7.7], [7.19, 6.34, 5.66], [4.26, 7.63, 4.44], [9.42, 4.83, 6.38], [7.9, 5.1, 1.47], [10.18, 6.18, 8.55], [5.83, 4.37, 4.03], [5.25, 1.9, 4.89], [0.39, 2.8, 5.11], [3.25, 9.12, 9.85], [9.47, 0.8, 9.19], [4.0, 9.95, 5.77], [0.42, 9.0, 7.64], [6.32, 2.44, 2.14], [6.44, 0.51, 6.88]], "Si": [[1.7, 2.3, 1.9], [6.61, 6.87, 7.15], [4.05, 7.81, 8.93], [2.69, 9.7, 1.14], [9.4, 10.06, 7.84], [2.82, 0.63, 4.99], [7.63, 1.74, 6.52], [6.42, 2.85, 8.31], [5.66, 8.28, 3.64], [9.02, 6.23, 5.39], [8.0, 1.15, 10.05], [7.62, 6.77, 1.87], [3.43, 7.64, 2.86], [4.03, 8.27, 6.02], [0.33, 7.59, 1.6], [5.02, 1.47, 9.49], [8.46, 7.98, 9.79], [0.79, 7.68, 8.71], [4.81, 1.78, 1.49], [5.53, 0.3, 5.48], [7.52, 3.4, 1.23], [8.05, 9.81, 3.81], [6.34, 9.17, 1.01], [6.93, 5.62, 4.17], [6.4, 9.58, 8.1], [6.37, 2.76, 3.87], [5.63, 6.46, 9.95], [10.17, 10.25, 0.25], [0.76, 9.58, 3.43], [9.21, 3.74, 5.05], [10.15, 1.15, 5.2], [1.7, 3.47, 6.03], [10.07, 4.56, 7.92], [0.9, 8.54, 6.04], [9.41, 4.69, 2.34]]}}, "density": {"method": "It's an input.", "g_per_cm3": 2.64}, "pressure": {"method": "The static pressure at that density, in r²SCAN+rVV10 by our DFT code.", "known_error": "It was within 1.5 GPa of VASP's in 19 films. It depends on the quench, and isn't a prediction of a deposited film's stress.", "gpa": 6.4}, "thermal_conductivity": {"method": "Calculated by the harmonic theory of Allen and Feldman, in r²SCAN+rVV10 without spin, by our plane-wave PAW DFT code. That relaxed the cell's atoms again at its volume, to 0.003 eV/Å, and found its force constants by perturbation theory, at 500 eV and the k-point (¼, ¼, ¼). They were interpolated to 4×4×4 wavevectors, with the long-ranged forces of the Born charges. A mode's diffusivity sums its couplings to the others by the heat flux, and we gave that sum's delta function a Gaussian's standard deviation of 2 meV, which is four spacings of the lower half of the modes. The modes have Bose–Einstein statistics, and the structure is frozen at every temperature. Anharmonicity, the long free paths of sound waves, any electrons' heat and a film's interfaces are left out.", "known_error": "It failed its check, and can read far too low. For 17 films of silicon nitride, silicon and carbon at room temperature, it gave a median 0.7 of the measured value, and 0.4 to 1.0 for eight in ten. It told them apart no better than one constant does. Hydrogenated silicon came out at a third of the measured value, and a bulk diamond-like carbon at under a tenth. Three carbon films read 0.8 to 1.5 at room temperature, and 0.4 to 0.9 at 100 K.", "cautions": ["Some of these results are doubtful; see the notes after them."], "at_300_k_w_per_m_k": 1.04, "along_x_y_and_z_at_300_k_w_per_m_k": [1.04, 1.09, 0.995], "by_temperature_w_per_m_k": {"100 K": 0.402, "150 K": 0.639, "200 K": 0.817, "250 K": 0.947, "300 K": 1.04, "400 K": 1.17, "500 K": 1.24, "600 K": 1.29}, "notes_on_the_results": {"cautions": ["In this cell, halving or doubling the Gaussian changes the value at 100 K by 18%."]}}, "dielectric_response": {"method": "Perturbation theory in r²SCAN+rVV10 by our DFT code, on a shifted 2×2×2 mesh, with the ions' part from the harmonic modes at Γ. One soft mode can dominate that part in a cell.", "known_error": "These weren't checked against measurements, and defect levels in a quenched cell's gap can inflate them. In 16 cells the electronic constant was a median 7% above that of a method in VASP, and the static one 11%.", "electronic_dielectric_constant": 5.72, "static_dielectric_constant": 8.47, "mean_born_charges_e": {"C": -1.25, "H": 0.02, "N": -2.59, "Si": 2.71}}, "run_times": ["r²SCAN+rVV10 relaxation, perturbation theory with a field and Allen–Feldman sums in our DFT code (112 atoms): 642 s on 16 vCPUs (AMD EPYC)."]}